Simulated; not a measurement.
{"formula": "Hf3Zr3AlSb2", "space_group": "P-62m", "property": "Mössbauer parameters", "of": {"nucleus": "121Sb"}, "method": {"name": "r²SCAN", "program": "dft", "known_error": "In our tests its isomer shifts missed 16 measured ones by 0.5 mm/s on average, and its quadrupole couplings missed 83 measured ones of various elements, three of them Sb's, by 10% in the median."}, "notes": ["The parameters are for atoms at rest. Velocities are for the γ ray of 37.13 keV. The coupling is eQVzz, for the ground level's tabulated quadrupole moment Q of −543 mb (Stone, IAEA, INDC(NDS)-0833, 2021).", "The isomer shift is against InSb, from the density at the nucleus by a straight line that is fitted to the measured shifts of 16 sites. In our tests that line put InSb itself at +0.47 mm/s, and not at zero. How well it ranks similar crystals hasn't been tested.", "Spin–orbit coupling is left out, which can move the gradients at and beside Hf and Sb. In our tests it moved some heavy elements' by next to nothing, and Bi's in Bi₂Se₃ by over half."], "structure": {"cell": {"a": 7.532, "c": 3.993}, "sites": [["Hf", "3f", 0.2405, 0, 0], ["Zr", "3g", 0.5987, 0, 0.5], ["Al", "1b", 0, 0, 0.5], ["Sb", "2c", "1/3", "2/3", 0]], "relaxed_in": "r²SCAN", "starting_structure": "a calculated one from the Open Quantum Materials Database"}, "values": {"sites": {"Sb": {"isomer_shift_mm_per_s": 2.36, "quadrupole_coupling_mm_per_s": -0.81, "Vzz_1e21_V_per_m2": 1.85, "asymmetry": 0, "Vzz_axis": "along c"}}}, "ground_state": {"method": "r²SCAN", "program": "dft", "energy_above_hull_meV_per_atom": 0, "magnetic_order": "none"}, "notes_on_the_results": {"notes": ["By Löwdin's projections, Sb's valence shell holds 1.45 s and 3.78 p electrons, of which the p orbital along the axis of Vzz holds 1.25 electrons, and the two across it 1.27 each on average. These counts move charge from anions to cations, so they compare only between sites with like neighbours, and to about 0.03 electron. In our tests an imbalance of under 0.2 electron followed the gradient poorly. In a few test crystals an s electron was worth about −19 mm/s of shift, and a p electron +1."]}, "run_times": {"this_property": ["r²SCAN single point with electric field gradients (9 atoms, 2,541 k-points): 25 s on 16 vCPUs (AMD EPYC).", "r²SCAN single point with electric field gradients (9 atoms, 1,296 k-points): 50 s on 4 vCPUs (AMD EPYC).", "r²SCAN single point (9 atoms, 637 k-points): 36 s on 4 vCPUs (AMD EPYC).", "Together these used 12 vCPU-minutes."]}}